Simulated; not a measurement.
{"formula": "Sr2DyNbO6", "space_group": "P2_1/c", "property": "elastic stiffness", "method": {"name": "r²SCAN, from the stresses under strains of about 1% with the atoms relaxed, at 0 K", "program": "our DFT code", "known_error": "In our tests of r²SCAN on semiconductors and insulators without moments, the bulk modulus was typically 6% from the measured one (167 crystals), and the shear modulus 4%, mostly too high (57)."}, "notes": ["The constants are the independent ones, in Voigt's notation, with x along a and y in the plane of a and b.", "The first three moduli are a polycrystal's, as Hill's means of Reuss's and Voigt's bounds, and they give the sound speeds and the Debye temperature. The hydrostatic bulk modulus is a single crystal's, in the limit of zero pressure. The minimum conductivity is Cahill's estimate of what vibrations alone would carry in the same solid fully disordered, at high temperature, and isn't the crystal's.", "An elastically stable crystal can still have unstable vibrations.", "With 4f held in the core, any softening from those electrons' order or their response to a strain is left out. In our tests on 19 such crystals of trivalent lanthanides, eight of them elements, the bulk modulus was typically 4% from the measured one.", "The remaining notes are on the crystal's structure and ground state.", "Dy is calculated as trivalent, with its 4f electrons held in the core, so their moment and levels are left out. Its PAW file is pslibrary's, regenerated with an added f projector that was set by agreement with VASP.", "The gap in r²SCAN is usually too narrow, but the 4f levels that are left out, above all Pr's and Tb's, can really lie inside a wide gap, and make the real one narrower still."], "values": {"bulk_modulus_GPa": 150, "shear_modulus_GPa": 78.7, "young_modulus_GPa": 201, "poisson_ratio": 0.28, "elastically_stable": true, "elastic_constants_GPa": {"C11": 242, "C12": 117, "C13": 92.6, "C22": 247, "C23": 83.8, "C33": 270, "C44": 81.4, "C55": 73.1, "C66": 88.4, "C15": -1.1, "C25": 6.7, "C35": -8.1, "C46": 6.6}, "density_g_per_cm3": 6.21, "hydrostatic_bulk_modulus_GPa": 150, "bulk_modulus_bounds_GPa": [150, 150], "shear_modulus_bounds_GPa": [77.7, 79.6], "universal_anisotropy_index": 0.12, "bulk_over_shear_modulus": 1.9, "young_moduli_along_x_y_z_GPa": [175, 183, 225], "linear_compressibilities_along_x_y_z_per_TPa": [2.18, 2.24, 2.26], "longitudinal_sound_speed_km_per_s": 6.4, "transverse_sound_speed_km_per_s": 3.56, "mean_sound_speed_km_per_s": 3.97, "debye_temperature_K": 489, "minimum_lattice_thermal_conductivity_W_per_m_K": 1.3}, "structure": {"cell": {"a": 5.806, "b": 5.887, "c": 10.067, "beta": 125.01}, "sites": [["Sr", "4e", 0.2583, 0.0375, 0.7496], ["Dy", "2a", 0, 0, 0], ["Nb", "2d", 0.5, 0, 0.5], ["O", "4e", 0.1837, 0.0243, 0.2654], ["O", "4e", 0.2676, 0.6968, 0.0416], ["O", "4e", 0.351, 0.2253, 0.0453]], "relaxed_in": "r²SCAN", "starting_structure": "a calculated one from the Open Quantum Materials Database"}, "ground_state": {"method": "r²SCAN", "program": "our DFT code", "energy_above_hull_meV_per_atom": 0, "magnetic_order_without_4f_moments": "none"}, "run_times": {"this_property": ["Our DFT code, r²SCAN relaxation in a fixed cell for the elastic constants, 9 runs (20 atoms, 72 k-points): from 8 s (1 step) to 22 s (5 steps) on 16 vCPUs (AMD EPYC), summing to 2.5 min."]}}